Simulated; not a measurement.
{"formula": "DyCrO4", "space_group": "I4_122", "property": "band gap", "method": {"name": "HSE06, without phonons or spin–orbit coupling", "program": "our DFT code", "known_error": "In our tests on 44 magnetic insulators of 3d metals, HSE06 missed the measured gap, mostly an edge of absorption, by 0.7 eV on average, and was usually too wide."}, "notes": ["The least direct gap is taken within one spin.", "HSE06's band edges were sought on its k-mesh, at points where the ground state's bands lie at or near their edges, and where its own levels pointed to a narrower gap. So a place that symmetry doesn't fix is usually taken from those bands, and is only rough.", "Real 4f levels can lie within the gap, and absorb light below it.", "HSE06 can hold up moments and open a false gap in a compound that is really a metal, as many with one d electron or a mixed valence are.", "Coordinates of k are in the reciprocal axes of the conventional cell.", "The remaining notes are on the crystal's structure and ground state.", "Dy is calculated as trivalent, with its 4f electrons held in the core, so their moment and levels are left out. Its PAW file is pslibrary's, regenerated with an added f projector that was set by agreement with VASP.", "r²SCAN+U can choose the wrong magnetic order, or give one to a crystal that really has none.", "With a U, an order of the d orbitals can distort a crystal far more than it really does."], "structure": {"cell": {"a": 7.106, "c": 6.232}, "sites": [["Dy", "4a", 0, 0, 0], ["Cr", "4b", 0, 0, 0.5], ["O", "16g", 0.005, 0.6829, 0.9243]], "relaxed_in": "r²SCAN+U (U = 1 eV on Cr)", "starting_structure": "a measured one from the Crystallography Open Database"}, "values": {"band_gap_eV": 1.98, "gap_type": "indirect", "valence_top_at": "near k = (0.48, 0.48, 0.44)", "conduction_bottom_at": "Γ", "least_direct_gap_eV": 2.32, "least_direct_gap_at": "near k = (0.22, 0.22, 0)", "sizes_of_the_largest_moments_within_atomic_spheres_μB": {"Cr": 0.79}}, "measured": ["Measured on DyCrO4 (scheelite, I41/a): ordered moment 0.99 μB (for Cr, 1.2 K, neutron powder diffraction)."], "ground_state": {"method": "r²SCAN+U", "program": "our DFT code", "energy_above_hull_meV_per_atom": 0, "band_gap_eV": 0.39, "magnetic_order_without_4f_moments": "ferromagnetic"}, "notes_on_the_results": {"notes": ["Both edges belong to the majority spin.", "The remaining notes are on the crystal's structure and ground state.", "The crystal's structure is within 0.1 Å of space group I4_1/amd.", "The crystal's relaxation began in space group Imma with 12 atoms in the primitive cell, and didn't keep that symmetry."]}, "run_times": {"this_property": ["Our DFT code, HSE06 single point with band energies (12 atoms, 45 k-points, bands at 9 k-points, spin-polarised): 4.3 min on 16 vCPUs (AMD EPYC)."]}}